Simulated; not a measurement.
{"formula": "Cu2ZnSiS4", "space_group": "I-42m", "property": "point defect", "of": {"defect": "interstitial H"}, "method": {"name": "r²SCAN supercell at one k-point, searched from several starting structures in PBEsol, corrected for its size, and set against HSE06's band edges", "program": "VASP 6.6.1, with our DFT code for the band edges and the permittivity, and pydefect 0.10.1 for the correction", "known_error": "Hydrogen's levels were 0.07 eV from measured ones on average in eight semiconductors; formation energies were 0.5 eV off for Schottky and Frenkel pairs, nearly all in halides, and a like calculation of neutral oxygen vacancies was 0.8 eV off."}, "notes": ["Charges from +1 to −1 were calculated, in a supercell of 48 atoms whose images lie 9.8 Å apart. There, at one mean-value k-point, away from Γ, VASP relaxed eleven defect structures with PBEsol, and then, with r²SCAN, the best at each charge that the defect held. A relaxation stops, often at its first step in the second functional, once it is predicted to gain under 4 meV more in the first or 8 meV in the second, and that gain is counted. One that runs out of steps may have up to 50 meV left. The size correction (after Kumagai and Oba) uses a static permittivity of 8.4 to 9.4 by axis.", "H₂ is taken as no richer than at 1000 K and 1 bar, and all else is at 0 K. Steam and hydrogen's other gaseous compounds are counted only as solids at 0 K, so in a crystal that hydrogen reduces easily the true formation energy is higher.", "Only its likeliest places were calculated, so a lower one may have been missed. Only the nearest neighbours are listed, so longer bonds may be left out. HSE06 often makes so wide a gap too narrow, by a few tenths of an eV or, in the widest, by over 2 eV, so levels may lie further from one edge or both than is given, and one just inside the true gap may be missed. The edges' error also passes into the formation energies of charged states, and of those with a shallow or localised carrier.", "The remaining notes are on the crystal's structure and ground state.", "r²SCAN puts Cu's and Ag's filled d levels too high, so such a compound's gap is typically 0.6 to 1.1 eV too narrow, and can close."], "caution": "Some of these results are doubtful; see the notes after them.", "structure": {"cell": {"a": 5.225, "c": 10.486}, "sites": [["Cu", "4d", 0, 0.5, 0.25], ["Zn", "2a", 0, 0, 0], ["Si", "2b", 0, 0, 0.5], ["S", "8i", 0.2333, 0.2333, 0.3772]], "relaxed_in": "r²SCAN", "starting_structure": "a calculated one from the Alexandria database"}, "values": {"host_band_gap_eV": 2.54, "stable_charges": [1, -1], "transition_levels": [{"charges": "+1/-1", "above_valence_band_eV": 1.18, "below_conduction_band_eV": 1.37}], "formation_energy_with_fermi_level_at_valence_band_top_eV": {"+1": 0.99, "0": 2.52, "-1": 3.34}, "formation_energy_with_fermi_level_in_mid_gap_eV": 2.07, "growth_for_these_energies": {"favours_the_defect": "most", "chemical_potentials_from_elements_at_0_K_eV": {"H": -0.71}, "in_equilibrium_with": ["H₂ gas at 1000 K and 1 bar"]}, "capture_of_a_carrier": {"charge_before": 0, "captures": "hole", "zero_phonon_line_eV": 1.53, "relaxation_energy_eV": 1.27, "mean_phonon_energy_meV": null, "huang_rhys_factor": null, "classical_barrier_to_nonradiative_capture_eV": null, "emission_peak_if_radiative_eV": null, "emission_width_at_300_K_eV": null}}, "ground_state": {"method": "r²SCAN", "program": "our DFT code", "energy_above_hull_meV_per_atom": 0, "magnetic_order": "none"}, "notes_on_the_results": {"notes": ["Aligned by the mean electrostatic potential, HSE06's valence-band top lies 0.73 eV below r²SCAN's, and its conduction-band bottom 0.15 eV above r²SCAN's, whose gap is 1.67 eV with the supercell's settings. Unless it is said below, a deep level stays put while those edges move, so its depth changes by that edge's shift.", "The level (+1/−1) takes more than one electron at once (negative U), and there the charge 0 lies 0.36 eV higher.", "At a charge of +1, it has 1 S at 1.36 Å, and one Cu atom has moved 0.7 Å away from it. At a charge of −1, it has 1 Si at 1.49 Å.", "At a charge of 0 the defect can capture a hole from the valence-band top, which frees 1.53 eV. The atoms then rearrange, by 7.4 amu^½ Å in mass-weighted distance, and give 1.27 eV to phonons, so the emission peaks at 0.26 eV. An atom moves by 1.5 Å or more, so that distance is too long if a like site lies nearer. By the forces that set off that motion, the phonons' mean energy is 9 meV, and so the Huang–Rhys factor is 147. That makes the band 0.25 eV wide at half its height in the cold, and 0.61 eV at 300 K. The two states' parabolas cross 0.01 eV up, which is the classical barrier to capture without light. Any error in HSE06's gap passes into these energies. This capture is at the level (+1/0), 1.53 eV above the valence-band top and 1.01 eV below the conduction-band bottom. That isn't among the levels above, since the state at a charge of 0 misses being stable by 0.36 eV where it comes nearest. In that state, with one unpaired electron and 51% of the atoms' spin on two Cu, two S and one H, it has 1 Si at 1.57 Å. One pair of parabolas doesn't describe so long a move, so the phonons' energy, the Huang–Rhys factor and the barrier can't be trusted. By these energies so much of what the capture frees goes to phonons that it would hardly give light, so its peak and width are only for information. In our tests in GaN, this method's emission peaks were 0.15 to 0.9 eV too low.", "Another form of this crystal is 4 meV per atom lower, so this one may be unstable to a distortion that this supercell can't hold."]}, "run_times": {"this_property": ["Our DFT code, r²SCAN single point (8 atoms, 75 k-points): 6 s on 4 vCPUs (AMD EPYC).", "Our DFT code, HSE06 single point with band energies (8 atoms, 75 k-points, bands at 3 k-points): 46 s on 16 vCPUs (AMD EPYC).", "Our DFT code, r²SCAN single point with band energies (8 atoms, 147 k-points, bands at 4 k-points): 6 s on 4 vCPUs (AMD EPYC).", "Our DFT code, r²SCAN DFPT Γ-point phonons, permittivity and Born charges with their ground state (8 atoms, 5×5×5 k-mesh, further k-points of its own for the field's response): 24 s on 16 vCPUs (AMD EPYC).", "pydefect, finite-size charge corrections, 22 runs: 2 to 3 s each on 4 vCPUs, summing to 46 s.", "Its runs, timed or not, include those on the perfect crystal, and any on an element, but not those behind its hull of competing phases."]}}